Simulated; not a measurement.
{"formula": "CuSeO3", "space_group": "P-1", "property": "relaxed structure and formation energy", "method": {"name": "r²SCAN", "program": "dft", "known_error": "On oxides and halides in our tests, it missed measured formation enthalpies by 0.07 eV per atom and volumes by 1% on average. Its competing phases and elements may have used any of our builds. Put on one zero, their energies agreed within 0.13 meV per atom in nine of ten, but about one magnetic run in fifty ended in another state."}, "notes": ["A learned potential took the relaxation's first steps, and DFT finished it. No distortion of lower symmetry was looked for, except any that an order of spins or orbitals brings, so the crystal may be unstable against one.", "The hull is built from a list of measured and predicted phases of these elements, in the same method. Most of those were relaxed by a learned potential and then loosely by DFT, which in a few left the potential's cell as it was.", "In our tests the cohesive energies of 22 transition metals missed by 0.4 eV per atom on average, and a compound carries its elements' errors in proportion.", "A label such as Cu1 counts that element's sites, in the structure's order.", "The formation energy is relative to fcc Cu, trigonal Se and O₂ molecules.", "r²SCAN binds monovalent Cu in oxides too weakly against divalent Cu and the metal, by about 0.1 eV for each Cu atom in our test against measurement. So it makes Cu₂O unstable against CuO and Cu, though the real one is stable.", "Its gap is called direct or indirect in the zone of the magnetic cell, which is twice as large as the crystal's primitive cell and folds its bands.", "r²SCAN can choose the wrong magnetic order, or give one to a crystal that really has none."], "caution": "Some of these results are doubtful; see the notes after them.", "values": {"formation_energy_eV_per_atom": -0.789, "energy_above_hull_meV_per_atom": 0, "cohesive_energy_eV_per_atom": 3.78, "band_gap_eV": 1.0, "gap_is_direct": false, "least_direct_gap_eV": 1.03, "density_g_per_cm3": 4.67, "volume_Å3_per_atom": 13.54, "magnetic_order": "antiferromagnetic", "kind_of_order_is_decided_in_this_method": true, "net_moment_μB_per_formula_unit": 0.0, "dimensions_of_bonding": 3, "is_polar": false, "nearest_neighbours_Å": {"Se–O": 1.67, "Cu–O": 1.91}, "neighbours": {"Cu1": "6 O (2 at 1.94, 2 at 1.99 and 2 at 2.73 Å) [CuO₄ square]", "Cu2": "4 O (2 at 1.91 and 2 at 1.92 Å) [CuO₄ square, angles 87 to 93°]", "Cu3": "5 O (4 at 1.94 to 1.99 and 1 at 2.31 Å) [distorted CuO₅ square pyramid]", "Cu4": "5 O at 1.91 to 2.20 Å [distorted CuO₅ square pyramid]", "Se1, Se2 and Se3": "3 O at 1.67 to 1.77 Å [SeO₃ trigonal pyramid]", "O1, O5 and O9": "1 Se at 1.68 to 1.70 Å and 1 Cu at 1.91 to 1.94 Å (Se–O–Cu 115 to 133°)", "O2, O6 and O7": "1 Se at 1.76 to 1.77 Å and 2 Cu at 1.91 to 2.00 Å", "O3 and O8": "1 Se at 1.67 to 1.74 Å and 2 Cu (1 at 1.94 to 1.99 and 1 at 2.20 to 2.31 Å)", "O4": "1 Se at 1.70 Å and 2 Cu at 1.96 and 2.73 Å"}, "shortest_distances_of_other_pairs_Å": {"Cu–Cu": 3.4}, "lowest_mixture_of_other_formulas": [{"formula": "Cu4O(SeO3)3", "space_group": "P-1", "share_of_atoms": 0.68, "formation_energy_eV_per_atom": -0.789, "structure_is_from": "the Materials Project"}, {"formula": "CuSe2O5", "space_group": "C2/c", "share_of_atoms": 0.32, "formation_energy_eV_per_atom": -0.773, "structure_is_from": "the Materials Project"}], "energy_above_that_mixture_meV_per_atom": -5}, "measured": ["Measured at an unlisted temperature: a = 4.736 Å, b = 8.579 Å, c = 10.618 Å, α = 66.69°, β = 88.53° and γ = 88.40° (Zeitschrift für Kristallographie 175, 61, 1986; COD 8104429). The relaxed volume is 2.6% larger. In the measured cell, the relaxed fractional coordinates put every atom within 0.12 Å of its measured place.", "Measured on CuSeO3 (phase not stated): band gap 3.9 eV.", "Measured on CuSeO3 (orthorhombic, Pbca): formation enthalpy -431.5 kJ/mol (298 K).", "Measured on CuSeO3 (phase not stated): formation enthalpy -386.9 kJ/mol (single crystal, 298.15 K, solution calorimetry).", "Measured on CuSeO3 (Pnma): saturation moment per atom 0.16 μB (powder, SQUID magnetometry in 1 T).", "Measured on CuSeO3 (Pnma): saturation moment per atom 0.14 μB (powder, magnetometry).", "Measured: volume 13.20 Å³/atom (diffraction)."], "structure": {"cell": {"a": 4.719, "b": 8.833, "c": 10.644, "alpha": 66.4, "beta": 88.34, "gamma": 89.11}, "sites": [["Cu", "1a", 0, 0, 0], ["Cu", "1b", 0, 0, 0.5], ["Cu", "2i", 0.032, 0.6462, 0.3367], ["Cu", "2i", 0.4718, 0.9863, 0.2575], ["Se", "2i", 0.022, 0.7594, 0.8315], ["Se", "2i", 0.4203, 0.3032, 0.8774], ["Se", "2i", 0.4535, 0.2728, 0.4763], ["O", "2i", 0.0627, 0.1915, 0.3337], ["O", "2i", 0.1243, 0.0681, 0.1471], ["O", "2i", 0.2047, 0.3999, 0.4948], ["O", "2i", 0.2266, 0.7003, 0.1585], ["O", "2i", 0.2836, 0.4385, 0.7282], ["O", "2i", 0.2971, 0.081, 0.5749], ["O", "2i", 0.3142, 0.773, 0.3858], ["O", "2i", 0.311, 0.116, 0.877], ["O", "2i", 0.3708, 0.7973, 0.8312]], "relaxed_in": "r²SCAN", "before_relaxation": {"source": "a measured one from the Crystallography Open Database", "space_group": "P-1", "cell": {"a": 4.736, "b": 8.579, "c": 10.618, "alpha": 66.69, "beta": 88.53, "gamma": 88.4}, "sites": [["Cu", "1a", 0, 0, 0], ["Cu", "1b", 0, 0, 0.5], ["Cu", "2i", 0.0323, 0.643, 0.3353], ["Cu", "2i", 0.4698, 0.9933, 0.2545], ["Se", "2i", 0.0256, 0.747, 0.8312], ["Se", "2i", 0.4194, 0.3071, 0.8788], ["Se", "2i", 0.458, 0.2689, 0.4786], ["O", "2i", 0.0675, 0.1962, 0.3331], ["O", "2i", 0.117, 0.078, 0.144], ["O", "2i", 0.2142, 0.4023, 0.4974], ["O", "2i", 0.2308, 0.6993, 0.1574], ["O", "2i", 0.2806, 0.4466, 0.7306], ["O", "2i", 0.3003, 0.0751, 0.5773], ["O", "2i", 0.3028, 0.7774, 0.3878], ["O", "2i", 0.3107, 0.1184, 0.8753], ["O", "2i", 0.3707, 0.7851, 0.8292]]}}, "notes_on_the_results": {"notes": ["Through its 4 to 6 O, each Cu shares edges with 0 to 1 Cu and 0 to 1 Se, and corners with 2 to 6 Cu (Cu–O–Cu 103 to 141°) and 3 to 6 Se. Through its 3 O, Se1 shares corners with 4 Cu. Through its 3 O, Se2 shares corners with 5 Cu. Through its 3 O, Se3 shares an edge with 1 Cu, and corners with 4 Cu.", "Another structure of this formula, one from the Materials Project in space group Pbca, lies 1 meV per atom below the crystal, which counts as a tie, and its volume is about 5% smaller.", "The relaxed crystal is itself among the listed phases, one from the Materials Project, and the Materials Project or the COD lists a sample in its space group.", "Without a U, the gap in r²SCAN of a compound with moments on an open d shell can be several times too narrow."]}, "run_times": {"relaxation_and_ground_state": ["The learned potential PET-MAD, first guess at the structure, which DFT may not use (30 atoms): 22 s on 4 vCPUs (AMD EPYC).", "r²SCAN single point, 57 runs: from 13 s (30 atoms, 54 k-points, light settings) to 1.9 min (60 atoms, 48 k-points, spin-polarised) on 16 vCPUs, summing to 36 min.", "r²SCAN relaxation, 4 runs (spin-polarised): from 59 s (30 atoms, 54 k-points, 7 steps) to 2.0 min (60 atoms, 24 k-points, 7 steps) on 16 vCPUs (AMD EPYC), summing to 5.7 min.", "r²SCAN single point with band energies, 3 runs (60 atoms, 48 k-points, spin-polarised): from 1.7 min (bands at 15 k-points) to 3.1 min (bands at 84 k-points) on 16 vCPUs (AMD EPYC), summing to 7.5 min.", "Together these used 13 vCPU-hours."]}}